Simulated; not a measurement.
{"formula": "CaBiGaB2O7", "space_group": "Cmm2", "property": "large polarons", "method": {"name": "r²SCAN, by Fröhlich's model and Feynman's solution of it, from the band masses, the Born charges and the vibrations at Γ", "program": "dft", "known_error": "In our tests on six simple semiconductors and halides, the electrons' coupling lay within 20% of the value that follows from measurements in five (listed by Devreese, arXiv:cond-mat/0004497) and was half of it in CuCl (whose measured phonon we took from memory), and holes, edges of d or f bands and compounds of Pb, Bi or Po weren't tested."}, "notes": ["Spin–orbit coupling is left out. Where an edge is made of the levels of Bi, other than s levels, it can change that carrier's mass severalfold, and the other values change with the mass.", "Masses are in electron masses, at the polar phonons' energy from each band edge, and α is the Fröhlich coupling. The model leaves out short-range forces, which can trap a carrier whatever its α.", "Here k is in the reciprocal vectors of the cell that is given.", "The remaining notes are on the crystal's structure and ground state.", "With spin–orbit coupling a gap in r²SCAN is usually too narrow, so it needn't be nearer the real one than the gap without."], "structure": {"cell": {"a": 10.483, "b": 10.482, "c": 4.794}, "sites": [["Ca", "4e", 0, 0.1622, 0], ["Bi", "4d", 0.3326, 0, 0.0084], ["Ga", "4c", 0.25, 0.25, 0.5054], ["B", "4d", 0.1311, 0, 0.4488], ["B", "4e", 0, 0.3646, 0.5611], ["O", "2a", 0, 0, 0.3476], ["O", "2b", 0, 0.5, 0.6568], ["O", "4d", 0.1448, 0, 0.7445], ["O", "4e", 0, 0.3501, 0.2695], ["O", "8f", 0.1146, 0.3068, 0.7131], ["O", "8f", 0.1923, 0.1141, 0.2986]], "relaxed_in": "r²SCAN", "starting_structure": "a calculated one from the Materials Project"}, "values": {"electron_frohlich_coupling": 3.24, "electron_polaron_binding_meV": 192, "electron_polaron_mass_m_e": 1.9, "hole_frohlich_coupling": 6.27, "hole_polaron_binding_meV": null, "hole_polaron_mass_m_e": null, "mean_longitudinal_polar_phonon_meV": 57}, "ground_state": {"method": "r²SCAN", "program": "dft", "energy_above_hull_meV_per_atom": 2, "magnetic_order": "none"}, "notes_on_the_results": {"notes": ["ε∞ is 3.91 and ε₀ is 20.3, and 1/ε∞ − 1/ε₀, as a mean over directions, is 0.204. The longitudinal polar modes that screen most lie between 22 and 142 meV. One mean stands for them only roughly.", "Electrons, at the zone-boundary point k = (0, 0, 0.5): the conductivity mass is 0.93, and α uses ⟨√m⟩² = 0.91. Summed over the polar modes, α is 3.24, and with a mean phonon of 57 meV the length √(ħ/2mω) is 8.6 Å. The polaron is bound by 192 meV, and its mass is 1.9. Another valley at a point near k = (0, 0.85, 0), 0.12 eV further from the gap, is left out.", "Holes, at Γ: the conductivity mass is 3.4, and α uses ⟨√m⟩² = 3.3. Summed over the polar modes, α is 6.27, and with a mean phonon of 56 meV the length √(ħ/2mω) is 4.6 Å. The polaron is bound by 395 meV, and its mass is 38. With the band's anisotropy, the coupling adds to the polaron's mass, to first order, as α = 7.35 would in a round band. By direction and band, the masses run from about 1.5 to 9.4 or more, so one mass stands for them only roughly. The polaron's binding and mass count as no value, since so strongly coupled a carrier may well trap itself and hop, which a large polaron's model doesn't describe.", "Each band within 0.12 eV of an edge is calculated out to 0.4 Å⁻¹ from it, and interpolated smoothly between the calculated directions. The conductivity mass is from the carriers' mean squared speed in those bands, by Boltzmann's weights. Their kT is set to two fifths of the phonons' energy, so that a parabolic band's current would be carried at that energy.", "For the coupling and the range of masses, a band is taken as a parabola in each direction, which understates α and the polaron's mass where it flattens further out. Where it doesn't reach the phonons' energy, the parabola is fitted where it comes nearest to that, and is rough. In the coupling, a split-off band counts by its Boltzmann factor at 300 K, or is left out if it's over 0.04 eV away and flat in some direction. A polaron's mass is the conductivity mass times the factor that Feynman's whole solution gives for the ellipsoid that best fits its band.", "The remaining notes are on the crystal's structure and ground state.", "Without spin–orbit coupling, a wide gap in r²SCAN of an oxide of Bi is typically within about 10% of the measured edge of absorption."]}, "run_times": {"this_property": ["r²SCAN DFPT Γ-point phonons, permittivity and Born charges with their ground state (24 atoms, 45 k-points, further k-points of its own for the field's response): 57 s on 16 vCPUs (AMD EPYC).", "r²SCAN single point with band energies, 2 runs (24 atoms, 45 k-points, bands at 56 k-points): 14 to 17 s each on 16 vCPUs (AMD EPYC).", "r²SCAN single point with band energies, 3 runs (24 atoms, 45 k-points): from 21 s (bands at 5 k-points) to 22 s (bands at 10 k-points) on 4 vCPUs (AMD EPYC), summing to 65 s.", "Together these used 28 vCPU-minutes."]}}